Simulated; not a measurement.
{"title": "Infrared bands before and after a step. Next cycle's ligand exchange, on α-cristobalite SiO₂(101) with 4.9 single silanols per nm²: first HfCl₄ binds at O–H and loses Cl as HCl; then H₂O replaces the grafted group's Cl with OH, releasing HCl (three times); and in this step GaMe₃ binds at the grafted group's O–H and loses Me as CH₄", "sort": "next cycle's ligand exchange", "process": "Steps of this sort occur in a precursor's half-cycle of atomic layer deposition. These molecules and this surface are one of many combinations that were calculated for comparison, and need not be a working process.", "equation": "Hf–O–H* + GaMe₃ → Hf–O–GaMe₂* + CH₄", "notation": "A star marks what is bound to the surface. The atoms before a grafted atom count the surface's hydrogens that its ligands have taken, and it may be bonded to more. Me is methyl.", "surface": "α-cristobalite SiO₂(101) with 4.9 single silanols per nm², carrying the product of O–H* + HfCl₄ → O–HfCl₃* + HCl, and then of O–HfCl₃* + H₂O → O–HfCl₂(OH)* + HCl, and then of O–HfCl₂(OH)* + H₂O → O–HfCl(OH)₂* + HCl, and then of O–HfCl(OH)₂* + H₂O → O–Hf(OH)₃* + HCl. Its Hf atom is bonded to one O and one OH of the face's own", "molecules": ["HfCl₄, hafnium tetrachloride", "H₂O, water", "GaMe₃, trimethylgallium (TMGa)", "CH₄, methane"], "series": [{"series": "on α-cristobalite SiO₂(101) with 4.9 single silanols per nm²: first HfCl₄ binds at O–H and loses Cl as HCl; then H₂O replaces the grafted group's Cl with OH, releasing HCl (three times); and in this step MMe₃ binds at the grafted group's O–H and loses Me as CH₄", "what_changes": "the central atom M", "here": "Ga"}, {"series": "on α-cristobalite SiO₂(101) with 4.9 single silanols per nm², at a grafted M–OH: GaMe₃ binds at O–H and loses Me as CH₄", "what_changes": "the hydroxide or amide that is grafted beneath", "here": "Hf(OH)₃"}], "method": {"structures": "The slab was cut from the bulk crystal, with two sheets of tetrahedra. Its lowest layers are held at the bulk's places, and their cut bonds are capped with H. Its top was annealed with the learned potential PET-MAD-S 1.6, and r²SCAN+rVV10 then chose among several forms. The cell has r²SCAN+rVV10's own lattice constants. A learned potential (or in a few steps a rule) proposed the step's product, and r²SCAN+rVV10 in our DFT code relaxed it and the surface before the step. Lower forms may exist. The periodic cell is 12.86 by 12.86 Å at 99°, with about 10 Å of vacuum along z. For this record each method relaxed all but the 40 held atoms again, in that same cell, by our quasi-Newton optimiser on VASP's forces, to 0.015 eV/Å unless a doubt says otherwise.", "dft": "Plane-wave PAW DFT in VASP 6.6.1, with a cutoff of 520 eV, the Γ point alone, Gaussian smearing of 0.01 eV, a dipole correction, and no spin unless a note says so. A value is r²SCAN+rVV10's unless it names another method.", "vibrations": "Each method's force constants are from central differences of its forces, at ±0.03 Å, or ±0.015 Å for an H on C, N, O, F or another H. Only the atoms whose positions are listed move: the added and the reacting groups, some other groups whose bond to H the step stretches, shortens or turns, and some of the atoms that hold them. The others are held in place, and atoms that a translation of the slab relates share their constants.", "bands": "A band gathers nearby modes with one assignment, and gives their summed intensity and their mean wavenumber, weighted by the intensities of r²SCAN+rVV10's modes. Another method's modes, and those with every moving H replaced by D, are matched by overlap, and left out where that is poor. Modes under 300 cm⁻¹ aren't given, nor the slab's own, nor most that are dark because like groups move out of phase. A band's coupling is the kinetic energy that the held neighbours would have as free masses, as a share of its own. It's stated from 4%, where the band is less sure, and the band is left out from 8%, or from 30% for a ligand's own motion. Some that are given still lie among the slab's own phonons, and would mix with them.", "assignments": "Our code makes the assignments, by each bond's share of the potential energy and the bends' kinetic energies. Shares are rough for bends, and for bonds in a ring or a bridge, so a name with a share under half is unsure too. “On” lists a group's bonded neighbours, and a dash says nothing of a bond's order. Symmetric and antisymmetric compare a bridge's bonds to like atoms, and otherwise the like bonds of the atom that is named first. A skeletal bend changes the directions of the named atom's bonds to heavy atoms. Its share is scaled down above 1100 cm⁻¹, where such motion is mostly recoil. A group is called hydrogen-bonded if its H points towards a C, N, O or F within 2.2 Å, and weakly so within 2.6 Å. Those limits are 2.3 and 2.9 Å for a heavier chalcogen or halogen, and 1.8 and 2.05 Å for a hydride. A force constant is the Cartesian one between the bond's two atoms, along the bond, and not a valence one.", "intensities": "An intensity is the usual double-harmonic one, per mole of cells, for only the named directions of the field. The normal one is from the slope of the whole cell's dipole, so it includes the slab's screening, and is that for a field in the vacuum. That slope is found from the forces in fields of ±0.1 V/Å in PBEsol, and otherwise from the displacements. The in-plane one sums both directions, from PBEsol's Born charges by perturbation theory, with no dipole correction. These are rough on so few k-points, and what their sum misses zero by is taken off the slab's own heavy atoms. ", "anharmonicity": "“With anharmonicity” is an estimate for stretches of H, which takes each bond as a Morse oscillator whose exponent is from DFT's forces at ±0.06 Å, with one exponent for all of a carbon's H. It's rough for hydrogen-bonded groups."}, "known_errors": ["Against 27 measured bands of groups on oxides and nitrides, mostly as powders or films, r²SCAN+rVV10's wavenumbers (with anharmonicity for stretches of H, and otherwise harmonic) are a median 1.5% off, or 27 cm⁻¹, with 11 too high. 25 are within 6%, and the worst is 9% off. Of 24 differences of 20 cm⁻¹ or more between like bands, 19 have the right sign, and their median error is 60%. 2 more measured bands couldn't be matched with a calculated one. 1 hadn't finished, and couldn't turn the verdict. That missed our marks, which were a median of 2.5%, nine in ten within 6%, four signs in five, and differences to 50%.", "Intensities weren't checked on surfaces. In 21 measured bands of 8 small gases, r²SCAN+rVV10's are a median 18% off, and lie between 0.7 and 1.6 times the measured ones, which are themselves unsure by 10 to 20%.", "The former's intensities of over 10 km/mol changed by a median of under 1% (at most 87%).", "The former's intensities of over 10 km/mol changed by a median 3% (at most 25%).", "Wavenumbers are unscaled, and are for this one structure at rest, with its periodic images moving in phase. Overtones, Fermi resonances, line widths, temperature, other conformers and sites, and coupling to groups that are held are all left out."], "before_the_step": {"moving_atoms": "HfSi₄H₆O₇", "modes_given": "21 of 54", "bands": [{"assignment": "O–H stretch of OH on Hf", "at": "O117", "modes": 1, "harmonic_per_cm": {"r²SCAN+rVV10": 3928, "rev-vdW-DF2": 3804, "PBEsol": 3828}, "with_anharmonicity_per_cm": 3743, "harmonic_with_D_per_cm": 2864, "bond_Å": {"r²SCAN+rVV10": 0.954, "rev-vdW-DF2": 0.964, "PBEsol": 0.964}, "force_constant_eV_per_Å2": 53.3}, {"assignment": "O–H stretch of OH on Hf", "at": "O114", "modes": 1, "harmonic_per_cm": {"r²SCAN+rVV10": 3852, "rev-vdW-DF2": 3728, "PBEsol": 3752}, "with_anharmonicity_per_cm": 3667, "harmonic_with_D_per_cm": 2806, "normal_intensity_km_per_mol": {"r²SCAN+rVV10": 0.3, "rev-vdW-DF2": 0.6, "PBEsol": 0.8}, "bond_Å": {"r²SCAN+rVV10": 0.959, "rev-vdW-DF2": 0.969, "PBEsol": 0.969}, "force_constant_eV_per_Å2": 51.2}, {"assignment": "O–H stretch of OH on Hf", "at": "O111", "modes": 1, "harmonic_per_cm": {"r²SCAN+rVV10": 3807, "rev-vdW-DF2": 3683, "PBEsol": 3709}, "with_anharmonicity_per_cm": 3623, "harmonic_with_D_per_cm": 2771, "bond_Å": {"r²SCAN+rVV10": 0.962, "rev-vdW-DF2": 0.973, "PBEsol": 0.973}, "force_constant_eV_per_Å2": 49.6}, {"assignment": "O–H stretch of OH on Hf and Si", "at": "O104", "modes": 1, "harmonic_per_cm": {"r²SCAN+rVV10": 3693, "rev-vdW-DF2": 3574, "PBEsol": 3541}, "with_anharmonicity_per_cm": 3501, "harmonic_with_D_per_cm": 2688, "bond_Å": {"r²SCAN+rVV10": 0.969, "rev-vdW-DF2": 0.979, "PBEsol": 0.982}, "force_constant_eV_per_Å2": 46.2}, {"assignment": "O–H stretch of hydrogen-bonded OH on Si", "at": "O97 O105", "modes": 2, "harmonic_per_cm": {"r²SCAN+rVV10": 3338, "rev-vdW-DF2": 3206, "PBEsol": 3069}, "range_per_cm": [3331, 3359], "by_field_per_cm": {"normal": 3355, "in_plane": 3336}, "with_anharmonicity_per_cm": 3072, "harmonic_with_D_per_cm": 2438, "bond_Å": {"r²SCAN+rVV10": 0.983, "rev-vdW-DF2": 0.995, "PBEsol": 1.004}, "force_constant_eV_per_Å2": 39.5, "hydrogen_bond": "1.77 Å from H to O"}, {"assignment": "bend of OH on Si", "at": "O105", "modes": 1, "harmonic_per_cm": {"r²SCAN+rVV10": 1087, "rev-vdW-DF2": 1073, "PBEsol": 1106}, "harmonic_with_D_per_cm": 808, "normal_intensity_km_per_mol": {"r²SCAN+rVV10": 34, "rev-vdW-DF2": 25, "PBEsol": 21}}, {"assignment": "Si–O stretch of O on Hf and Si", "at": "O98", "share_percent": 50, "mixed_with": "Hf–O stretch of O on Hf and Si (18%)", "modes": 1, "harmonic_per_cm": {"r²SCAN+rVV10": 1051, "rev-vdW-DF2": 1020, "PBEsol": 1036}, "harmonic_with_D_per_cm": 1046, "normal_intensity_km_per_mol": {"r²SCAN+rVV10": 380, "rev-vdW-DF2": 360, "PBEsol": 180}, "bond_Å": {"r²SCAN+rVV10": 1.608, "rev-vdW-DF2": 1.621, "PBEsol": 1.619}, "force_constant_eV_per_Å2": 26.6}, {"assignment": "bend of OH on Hf and Si", "at": "O104", "share_percent": 36, "mixed_with": "Si–O stretch of OH on Si (21%); bend of OH on Si (18%)", "modes": 2, "harmonic_per_cm": {"r²SCAN+rVV10": 1004, "rev-vdW-DF2": 980, "PBEsol": 972}, "range_per_cm": [996, 1015], "by_field_per_cm": {"normal": 996, "in_plane": 1005}, "normal_intensity_km_per_mol": {"r²SCAN+rVV10": 17, "rev-vdW-DF2": 16, "PBEsol": 230}, "in_plane_intensity_km_per_mol": {"PBEsol": 430}}, {"assignment": "Si–O stretch of OH on Si", "at": "O97 O105", "share_percent": 68, "modes": 2, "harmonic_per_cm": {"r²SCAN+rVV10": 949, "rev-vdW-DF2": 919, "PBEsol": 942}, "range_per_cm": [934, 960], "harmonic_with_D_per_cm": 956, "bond_Å": {"r²SCAN+rVV10": 1.615, "rev-vdW-DF2": 1.629, "PBEsol": 1.623}, "force_constant_eV_per_Å2": 28.1}, {"assignment": "Si–O stretch of OH on Hf and Si", "at": "O104", "share_percent": 47, "mixed_with": "torsion of OH on Si (17%)", "modes": 2, "harmonic_per_cm": {"r²SCAN+rVV10": 843, "rev-vdW-DF2": 821, "PBEsol": 845}, "range_per_cm": [839, 857], "by_field_per_cm": {"normal": 856, "in_plane": 841}, "normal_intensity_km_per_mol": {"r²SCAN+rVV10": 35, "rev-vdW-DF2": 29, "PBEsol": 55}, "in_plane_intensity_km_per_mol": {"PBEsol": 320}, "bond_Å": {"r²SCAN+rVV10": 1.668, "rev-vdW-DF2": 1.682, "PBEsol": 1.679}, "force_constant_eV_per_Å2": 19.9}, {"assignment": "torsion of OH on Si", "at": "O105", "share_percent": 76, "modes": 1, "harmonic_per_cm": {"r²SCAN+rVV10": 813, "rev-vdW-DF2": 798, "PBEsol": 870}, "normal_intensity_km_per_mol": {"r²SCAN+rVV10": 24, "rev-vdW-DF2": 25, "PBEsol": 4.4}, "in_plane_intensity_km_per_mol": {"PBEsol": 77}}, {"assignment": "Hf–O stretch of OH on Hf", "at": "O117", "share_percent": 75, "mixed_with": "motion of the slab's own bonds (16%)", "coupling_percent": 12, "modes": 1, "harmonic_per_cm": {"r²SCAN+rVV10": 702, "rev-vdW-DF2": 685, "PBEsol": 698}, "harmonic_with_D_per_cm": 677, "normal_intensity_km_per_mol": {"r²SCAN+rVV10": 98, "rev-vdW-DF2": 90, "PBEsol": 63}, "in_plane_intensity_km_per_mol": {"PBEsol": 100}, "bond_Å": {"r²SCAN+rVV10": 1.916, "rev-vdW-DF2": 1.925, "PBEsol": 1.915}, "force_constant_eV_per_Å2": 25.1}, {"assignment": "Hf–O stretch of OH on Hf", "at": "O114", "share_percent": 52, "mixed_with": "bend of OH on Hf (31%)", "coupling_percent": 4, "modes": 1, "harmonic_per_cm": {"r²SCAN+rVV10": 616, "rev-vdW-DF2": 609, "PBEsol": 617}, "normal_intensity_km_per_mol": {"r²SCAN+rVV10": 1.0, "rev-vdW-DF2": 1.1, "PBEsol": 1.7}, "in_plane_intensity_km_per_mol": {"PBEsol": 52}, "bond_Å": {"r²SCAN+rVV10": 1.987, "rev-vdW-DF2": 1.998, "PBEsol": 1.993}, "force_constant_eV_per_Å2": 17.2}, {"assignment": "Hf–O stretch of OH on Hf", "at": "O111 O114", "share_percent": 61, "mixed_with": "bend of OH on Hf (17%)", "modes": 2, "harmonic_per_cm": {"r²SCAN+rVV10": 546, "rev-vdW-DF2": 531, "PBEsol": 532}, "range_per_cm": [536, 552], "by_field_per_cm": {"normal": 538, "in_plane": 546}, "bond_Å": {"r²SCAN+rVV10": 2.016, "rev-vdW-DF2": 2.028, "PBEsol": 2.028}, "force_constant_eV_per_Å2": 15.1}, {"assignment": "bend of OH on Hf and Si", "at": "O104", "share_percent": 63, "coupling_percent": 8, "modes": 1, "harmonic_per_cm": {"r²SCAN+rVV10": 521, "rev-vdW-DF2": 499, "PBEsol": 546}}, {"assignment": "torsion of OH on Hf", "at": "O111", "share_percent": 76, "coupling_percent": 14, "modes": 1, "harmonic_per_cm": {"r²SCAN+rVV10": 429, "rev-vdW-DF2": 419, "PBEsol": 419}, "harmonic_with_D_per_cm": 328}], "strongest_left_out_for_their_coupling": ["bend of OH on Hf", "torsion of OH on Hf", "skeletal bend at Hf on five O", "Hf–O stretch of OH on Hf and Si", "Hf–O stretch of O on Hf and Si"]}, "after_the_step": {"moving_atoms": "GaHfSi₄C₂H₁₁O₇", "modes_given": "38 of 78", "bands": [{"assignment": "O–H stretch of OH on Ga and Hf", "at": "O117", "modes": 1, "harmonic_per_cm": {"r²SCAN+rVV10": 3864, "rev-vdW-DF2": 3738, "PBEsol": 3761}, "with_anharmonicity_per_cm": 3677, "harmonic_with_D_per_cm": 2815, "bond_Å": {"r²SCAN+rVV10": 0.958, "rev-vdW-DF2": 0.968, "PBEsol": 0.968}, "force_constant_eV_per_Å2": 51.3}, {"assignment": "O–H stretch of OH on Hf", "at": "O114", "modes": 1, "harmonic_per_cm": {"r²SCAN+rVV10": 3856, "rev-vdW-DF2": 3730, "PBEsol": 3750}, "with_anharmonicity_per_cm": 3670, "harmonic_with_D_per_cm": 2809, "bond_Å": {"r²SCAN+rVV10": 0.958, "rev-vdW-DF2": 0.969, "PBEsol": 0.969}, "force_constant_eV_per_Å2": 51.2}, {"assignment": "O–H stretch of OH on Hf and Si", "at": "O104", "modes": 1, "harmonic_per_cm": {"r²SCAN+rVV10": 3647, "rev-vdW-DF2": 3527, "PBEsol": 3433}, "with_anharmonicity_per_cm": 3453, "harmonic_with_D_per_cm": 2655, "bond_Å": {"r²SCAN+rVV10": 0.972, "rev-vdW-DF2": 0.982, "PBEsol": 0.989}, "force_constant_eV_per_Å2": 45.0}, {"assignment": "O–H stretch of hydrogen-bonded OH on Si", "at": "O105", "modes": 1, "harmonic_per_cm": {"r²SCAN+rVV10": 3440, "rev-vdW-DF2": 3292, "PBEsol": 3156}, "with_anharmonicity_per_cm": 3193, "harmonic_with_D_per_cm": 2510, "bond_Å": {"r²SCAN+rVV10": 0.979, "rev-vdW-DF2": 0.992, "PBEsol": 1.001}, "force_constant_eV_per_Å2": 41.4, "hydrogen_bond": "1.87 Å from H to O"}, {"assignment": "antisymmetric C–H stretch of CH₃ on Ga", "at": "C120 C128", "modes": 4, "harmonic_per_cm": {"r²SCAN+rVV10": 3109, "rev-vdW-DF2": 3029, "PBEsol": 3051}, "range_per_cm": [3101, 3117], "with_anharmonicity_per_cm": 2981, "harmonic_with_D_per_cm": 2300, "normal_intensity_km_per_mol": {"r²SCAN+rVV10": 11, "rev-vdW-DF2": 9.3, "PBEsol": 7.3}, "in_plane_intensity_km_per_mol": {"PBEsol": 23}, "bond_Å": {"r²SCAN+rVV10": 1.093, "rev-vdW-DF2": 1.101, "PBEsol": 1.102}, "force_constant_eV_per_Å2": 30.4}, {"assignment": "O–H stretch of hydrogen-bonded OH on Si", "at": "O97", "modes": 1, "harmonic_per_cm": {"r²SCAN+rVV10": 3046, "rev-vdW-DF2": 2921, "PBEsol": 2812}, "with_anharmonicity_per_cm": 2713, "harmonic_with_D_per_cm": 2232, "bond_Å": {"r²SCAN+rVV10": 0.998, "rev-vdW-DF2": 1.011, "PBEsol": 1.019}, "force_constant_eV_per_Å2": 33.6, "hydrogen_bond": "1.65 Å from H to O"}, {"assignment": "symmetric C–H stretch of CH₃ on Ga", "at": "C120 C128", "modes": 2, "harmonic_per_cm": {"r²SCAN+rVV10": 3020, "rev-vdW-DF2": 2945, "PBEsol": 2959}, "with_anharmonicity_per_cm": 2892, "harmonic_with_D_per_cm": 2166, "normal_intensity_km_per_mol": {"r²SCAN+rVV10": 12, "rev-vdW-DF2": 7.3, "PBEsol": 4.0}, "in_plane_intensity_km_per_mol": {"PBEsol": 8.9}, "bond_Å": {"r²SCAN+rVV10": 1.093, "rev-vdW-DF2": 1.101, "PBEsol": 1.102}, "force_constant_eV_per_Å2": 30.4}, {"assignment": "antisymmetric deformation of CH₃ on Ga", "at": "C120 C128", "modes": 4, "harmonic_per_cm": {"r²SCAN+rVV10": 1446, "rev-vdW-DF2": 1405, "PBEsol": 1383}, "range_per_cm": [1437, 1449], "harmonic_with_D_per_cm": 1045, "normal_intensity_km_per_mol": {"r²SCAN+rVV10": 1.0, "rev-vdW-DF2": 1.2, "PBEsol": 2.0}, "in_plane_intensity_km_per_mol": {"PBEsol": 5.1}}, {"assignment": "umbrella of CH₃ on Ga", "at": "C120 C128", "modes": 2, "harmonic_per_cm": {"r²SCAN+rVV10": 1219, "rev-vdW-DF2": 1191, "PBEsol": 1171}, "harmonic_with_D_per_cm": 950, "normal_intensity_km_per_mol": {"r²SCAN+rVV10": 8.0, "rev-vdW-DF2": 5.6, "PBEsol": 6.8}, "in_plane_intensity_km_per_mol": {"PBEsol": 17}}, {"assignment": "bend of OH on Si", "at": "O97 O105", "share_percent": 56, "modes": 2, "harmonic_per_cm": {"r²SCAN+rVV10": 1048, "rev-vdW-DF2": 1032, "PBEsol": 1053}, "range_per_cm": [1021, 1054], "by_field_per_cm": {"normal": 1054, "in_plane": 1024}}, {"assignment": "Si–O stretch of O on Hf and Si", "at": "O98", "share_percent": 47, "modes": 1, "harmonic_per_cm": {"r²SCAN+rVV10": 1036, "rev-vdW-DF2": 1003, "PBEsol": 1013}, "harmonic_with_D_per_cm": 1035, "bond_Å": {"r²SCAN+rVV10": 1.611, "rev-vdW-DF2": 1.623, "PBEsol": 1.622}, "force_constant_eV_per_Å2": 26.1}, {"assignment": "bend of OH on Hf and Si", "at": "O104", "share_percent": 70, "modes": 1, "harmonic_per_cm": {"r²SCAN+rVV10": 992, "rev-vdW-DF2": 961, "PBEsol": 928}}, {"assignment": "Si–O stretch of OH on Si", "at": "O97 O105", "share_percent": 73, "modes": 2, "harmonic_per_cm": {"r²SCAN+rVV10": 949, "rev-vdW-DF2": 918, "PBEsol": 938}, "range_per_cm": [944, 959], "by_field_per_cm": {"normal": 954, "in_plane": 946}, "harmonic_with_D_per_cm": 954, "bond_Å": {"r²SCAN+rVV10": 1.614, "rev-vdW-DF2": 1.628, "PBEsol": 1.622}, "force_constant_eV_per_Å2": 28.1}, {"assignment": "torsion of OH on Si", "at": "O97", "modes": 1, "harmonic_per_cm": {"r²SCAN+rVV10": 899, "rev-vdW-DF2": 885, "PBEsol": 919}}, {"assignment": "Si–O stretch of OH on Hf and Si", "at": "O104", "modes": 1, "harmonic_per_cm": {"r²SCAN+rVV10": 848, "rev-vdW-DF2": 816, "PBEsol": 827}, "harmonic_with_D_per_cm": 861, "bond_Å": {"r²SCAN+rVV10": 1.669, "rev-vdW-DF2": 1.683, "PBEsol": 1.679}, "force_constant_eV_per_Å2": 19.6}, {"assignment": "torsion of OH on Si", "at": "O105", "share_percent": 71, "mixed_with": "bend of OH on Hf (17%)", "modes": 1, "harmonic_per_cm": {"r²SCAN+rVV10": 782, "rev-vdW-DF2": 774, "PBEsol": 853}}, {"assignment": "rock of CH₃ on Ga", "at": "C120 C128", "modes": 2, "harmonic_per_cm": {"r²SCAN+rVV10": 757, "rev-vdW-DF2": 746, "PBEsol": 738}, "range_per_cm": [751, 773], "by_field_per_cm": {"normal": 767, "in_plane": 754}, "harmonic_with_D_per_cm": 604}, {"assignment": "rock of CH₃ on Ga", "at": "C120 C128", "modes": 2, "harmonic_per_cm": {"r²SCAN+rVV10": 691, "rev-vdW-DF2": 685, "PBEsol": 670}, "range_per_cm": [677, 706], "by_field_per_cm": {"normal": 706, "in_plane": 688}, "harmonic_with_D_per_cm": 520}, {"assignment": "bend of OH on Ga and Hf", "at": "O117", "share_percent": 37, "mixed_with": "Hf–O stretch of O on Ga and Hf (18%); Hf–O stretch of OH on Hf (16%)", "modes": 1, "harmonic_per_cm": {"r²SCAN+rVV10": 647, "rev-vdW-DF2": 629, "PBEsol": 633}}, {"assignment": "antisymmetric Ga–C stretch of CH₃ on Ga", "at": "C120 C128", "share_percent": 48, "coupling_percent": 5, "modes": 2, "harmonic_per_cm": {"r²SCAN+rVV10": 608, "rev-vdW-DF2": 592, "PBEsol": 602}, "range_per_cm": [605, 609], "harmonic_with_D_per_cm": 575, "bond_Å": {"r²SCAN+rVV10": 1.949, "rev-vdW-DF2": 1.959, "PBEsol": 1.945}, "force_constant_eV_per_Å2": 12.6}, {"assignment": "Ga–O stretch of O on Ga and Hf", "at": "O111", "share_percent": 47, "modes": 1, "harmonic_per_cm": {"r²SCAN+rVV10": 571, "rev-vdW-DF2": 548}, "harmonic_with_D_per_cm": 544, "bond_Å": {"r²SCAN+rVV10": 1.917, "rev-vdW-DF2": 1.938, "PBEsol": 1.926}, "force_constant_eV_per_Å2": 8.7}, {"assignment": "Hf–O stretch of OH on Ga and Hf", "at": "O117", "share_percent": 55, "mixed_with": "skeletal bend at Ga on two C and two O (16%)", "modes": 1, "harmonic_per_cm": {"r²SCAN+rVV10": 552, "rev-vdW-DF2": 535, "PBEsol": 552}, "bond_Å": {"r²SCAN+rVV10": 2.026, "rev-vdW-DF2": 2.032, "PBEsol": 2.021}, "force_constant_eV_per_Å2": 14.6}, {"assignment": "symmetric Ga–C stretch of CH₃ on Ga", "at": "C120 C128", "modes": 1, "harmonic_per_cm": {"r²SCAN+rVV10": 542, "rev-vdW-DF2": 521, "PBEsol": 535}, "harmonic_with_D_per_cm": 493, "normal_intensity_km_per_mol": {"r²SCAN+rVV10": 2.0, "rev-vdW-DF2": 0.5, "PBEsol": 3.4}, "bond_Å": {"r²SCAN+rVV10": 1.95, "rev-vdW-DF2": 1.96, "PBEsol": 1.945}, "force_constant_eV_per_Å2": 12.6}, {"assignment": "Ga–O stretch of O on Ga and Hf", "at": "O111", "share_percent": 21, "mixed_with": "bend of OH on Hf (20%)", "coupling_percent": 5, "modes": 2, "harmonic_per_cm": {"r²SCAN+rVV10": 503, "rev-vdW-DF2": 487, "PBEsol": 502}, "range_per_cm": [500, 506], "bond_Å": {"r²SCAN+rVV10": 1.917, "rev-vdW-DF2": 1.938, "PBEsol": 1.926}, "force_constant_eV_per_Å2": 8.7}], "strongest_left_out_for_their_coupling": ["Hf–O stretch of O on Ga and Hf", "Hf–O stretch of O on Hf and Si", "torsion of OH on Hf", "skeletal bend at Hf on five O", "Hf–O stretch of OH on Hf and Si"]}, "difference_spectrum": {"about": "r²SCAN+rVV10's harmonic spectrum of the moving groups alone, after the step less before, for a field along the normal, with Gaussian lines 20 cm⁻¹ wide at half height. These are its largest peaks above 1150 cm⁻¹ that come from the bands given, each as the km/mol of one line of the same height. A band that only shifts makes a loss beside a gain, though one of the two can be too low or too weak to be listed. Gases aren't included. Nor are any groups that were held, whose intensities can change by as much or more, as an adsorbate screens or turns them.", "peaks": [{"per_cm": 3928, "mostly": "O–H stretch of OH on Hf"}, {"per_cm": 3863, "mostly": "O–H stretch of OH on Ga and Hf"}, {"per_cm": 3807, "mostly": "O–H stretch of OH on Hf"}, {"per_cm": 3693, "mostly": "O–H stretch of OH on Hf and Si"}, {"per_cm": 3647, "mostly": "O–H stretch of OH on Hf and Si"}, {"per_cm": 3440, "mostly": "O–H stretch of hydrogen-bonded OH on Si"}, {"per_cm": 3359, "mostly": "O–H stretch of hydrogen-bonded OH on Si"}, {"per_cm": 3331, "mostly": "O–H stretch of hydrogen-bonded OH on Si"}, {"per_cm": 3111, "gain": 8.6, "mostly": "antisymmetric C–H stretch of CH₃ on Ga"}, {"per_cm": 3046, "mostly": "O–H stretch of hydrogen-bonded OH on Si"}, {"per_cm": 1217, "gain": 7.9, "mostly": "umbrella of CH₃ on Ga"}], "held_groups": "By PBEsol's forces in fields of ±0.1 V/Å, and with each bond as a local mode, the held bonds' stretches' summed normal intensity goes from 32 to 32 km/mol for 4 O–H."}, "run_times": ["r²SCAN+rVV10 relaxation in VASP, after a rough warm-up in PBEsol, 2 runs (118 to 126 atoms): 1,661 to 2,145 s each on 32 vCPUs (AMD EPYC).", "r²SCAN+rVV10 force constants and dipole derivatives by finite differences in VASP, after a rough warm-up in PBEsol, 17 runs (118 to 126 atoms): 1,263 to 9,837 s each on 32 vCPUs (AMD EPYC, Intel Xeon).", "rev-vdW-DF2 relaxation in VASP, after a rough warm-up in PBEsol, 2 runs (118 to 126 atoms): 2,139 to 2,619 s each on 16 vCPUs (AMD EPYC).", "rev-vdW-DF2 force constants and dipole derivatives by finite differences in VASP, after a rough warm-up in PBEsol, 13 runs (118 to 126 atoms): 1,167 to 14,633 s each on 16 vCPUs (AMD EPYC, Intel Xeon).", "PBEsol relaxation in VASP, after a rough warm-up in PBEsol, 2 runs (118 to 126 atoms): 1,221 to 1,806 s each on 16 vCPUs (AMD EPYC).", "PBEsol force constants and dipole derivatives by finite differences in VASP, after a rough warm-up in PBEsol, 13 runs (118 to 126 atoms): 648 to 5,494 s each on 16 vCPUs (AMD EPYC, Intel Xeon).", "PBEsol Born charges by perturbation theory in VASP, after a rough warm-up in PBEsol, 2 runs (118 to 126 atoms): 4,418 to 6,245 s each on 16 vCPUs (AMD EPYC).", "PBEsol forces in two fields along the normal in VASP, after a rough warm-up in PBEsol, 2 runs (118 to 126 atoms): 444 to 498 s each on 16 vCPUs (AMD EPYC)."]}